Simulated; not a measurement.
{"formula": "LuAuSn", "space_group": "F-43m", "property": "Mössbauer parameters", "of": {"nucleus": "197Au"}, "method": {"name": "r²SCAN", "program": "dft", "known_error": "In our tests on ten salts, and no alloy, its splittings missed the measured ones by 0.4 mm/s on average, and by as much where they were small."}, "notes": ["The parameters are for atoms at rest. They are calculated with harder PAW data than usual. Velocities are for the γ ray of 77.3 keV.", "The line was fitted to shifts from −1.47 to +2.45 mm/s, so one outside that range may be further off.", "The values leave out spin–orbit coupling.", "The remaining notes are on the crystal's structure and ground state.", "In an intermetallic compound, boride, carbide or silicide of a transition metal, the gap in r²SCAN can be too wide as well as too narrow."], "values": {"sites": {"Au": {"isomer_shift_mm_per_s": null, "quadrupole_splitting_mm_per_s": 0}}}, "structure": {"cell": {"a": 6.603}, "sites": [["Lu", "4a", 0, 0, 0], ["Au", "4c", 0.25, 0.25, 0.25], ["Sn", "4b", 0.5, 0.5, 0.5]], "relaxed_in": "r²SCAN", "starting_structure": "a measured one from the Crystallography Open Database"}, "ground_state": {"method": "r²SCAN", "program": "dft", "energy_above_hull_meV_per_atom": 0, "magnetic_order": "none"}, "notes_on_the_results": {"notes": ["At Au the isomer shift comes out as +4.72 mm/s.", "By Löwdin's projections, Au's d orbitals hold 9.51 electrons. These counts move charge from anions to cations, so they compare only between sites with like neighbours, and to about 0.03 electron.", "The isomer shift is against a source in Pt, from the density at the nucleus by a straight line that is fitted to the measured shifts of 12 sites. It misses those by nearly a fifth of their range, so the shift isn't given as a value."]}, "run_times": {"this_property": ["r²SCAN single point with electric field gradients, 2 runs (3 atoms, 800 eV cutoff): 23 s (5,488 k-points) and 51 s (24×24×24 k-mesh) on 4 vCPUs (AMD EPYC).", "r²SCAN single point (3 atoms, 14×14×14 k-mesh): 15 s on 4 vCPUs (AMD EPYC).", "Together these used 5.9 vCPU-minutes."]}}